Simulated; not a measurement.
{"layers_of": "CH2CHCHCH2", "formula": "C4H6", "series": "Only the coverage changes.", "face": "Rh(100)", "about": "Part of a network of reactions for the thermal atomic layer deposition of Rh on itself. The slab was cut from the crystal at rev-vdW-DF2's lattice (a = 3.811 Å), and is 7.6 Å thick, with its lowest 60% of atoms held. In rev-vdW-DF2 its surface energy is 14% above that of the lowest face that was tried, (111). In rev-vdW-DF2's tests of this slab with Cl, CO and an adatom, a finer k-mesh than the energies' moved an energy of adsorption by up to 0.01 eV (0.6%), a wider cell (where the site was the same) by 0.007 eV (0.4%), and more held layers by 0.02 eV (1.1%), where the percentages are of those energies' mean size.", "method": "Plane-wave PAW DFT in our DFT code. rev-vdW-DF2 made the structures and vibrations, from starts that learned potentials proposed, and r²SCAN+rVV10, optB88-vdW and RPBE are single points on those structures. optB88-vdW is close kin to rev-vdW-DF2, so their agreement shows little. RPBE has no dispersion, so it binds large fragments too weakly, to the slab and to each other. A star marks what is adsorbed. Energies are electronic, with no zero-point energy unless they say so. PET-MAD ran with D3 dispersion. The slab is Rh80, with its lowest 48 atoms held, in a cell of 1.16 nm² by 27.5 Å, with a dipole correction. Its k-mesh is 2×2 shifted for structures and 3×3 for energies, which are extrapolated from a Gaussian smearing of 0.2 eV. Each energy had a search for lower electronic states. rev-vdW-DF2's also tested for a magnet, and the other methods have spin only where it found one. Each layer is the lowest that was found with every copy whole and touching the slab, and with no atom of the slab over about 1.8 Å from its site. It has to repeat with the cell, so an order that doesn't fit is missed. Copies may not come within bonding distance, of about 1.25 single bonds, except by metal, Si or B atoms, or as bare P. Nothing here tests a layer against breaking up, or against a compound of the film.", "known_errors": ["Against 9 binding energies of H, O and small molecules on Ru, Rh and Ir, derived from measurements, the mean absolute error was 0.33 eV (29% of the mean size) in rev-vdW-DF2, 0.49 (43%) in r²SCAN+rVV10, 0.33 (29%) in optB88-vdW and 0.29 (25%) in RPBE. In rev-vdW-DF2, all of them were too strong. RPBE's error is mostly that of NH₃ and two alkanes, which it binds too weakly or not at all. In rev-vdW-DF2, 7 differences between them of over 0.2 eV (0.61 on average) were 25% off, and 100% had the right sign. So rev-vdW-DF2 missed our pass mark (0.2 eV and 25%, with differences under 50% off and 85% right in sign). Trends between faces are barely tested. No measured case had a halogen, a precursor or a large ligand, or was on Mo or a compound.", "Against the 7 densest layers seen in vacuum on Ru and Rh, the mean absolute error was 0.10 of a layer (17% of the mean size) in rev-vdW-DF2, 0.14 (23%) in r²SCAN+rVV10, 0.10 (17%) in optB88-vdW and 0.08 (14%) in RPBE. Ours end where one more molecule binds by under 30 kT, partly at assumed temperatures, and Cl's and Br's were 56% and 31% too dense in rev-vdW-DF2, though slow sticking may limit the measured ones. Against 2 measured falls of binding with coverage on Ru, the mean absolute error was 0.18 eV (41% of the mean size) in rev-vdW-DF2, 0.15 (34%) in r²SCAN+rVV10, 0.18 (40%) in optB88-vdW and 0.07 (16%) in RPBE. So rev-vdW-DF2 met our pass mark (20% in the layers, and 0.2 eV and 50% in the falls). No measured case was of a large ligand, or on Mo or a compound.", "For 42 random fragments and faces, a search twice as long from another seed differed by 0.010 eV a copy on average over 216 counts (4% of their mean change with coverage), and 0.24 at worst, where no atom of the slab had moved by over 0.8 Å. Where one had, it was 0.037 eV a copy on average over 69 counts (11% of their mean change with coverage), and 0.23 at worst.", "In 54 random cases with no spin in the narrower cells, VASP's r²SCAN+rVV10 gave the changes in a copy's mean energy with coverage within 0.011 eV of this program's on average (2.4% of their mean size), and 0.05 eV at worst."], "search": "At each count the learned potential PET-MAD began 48 to 96 relaxations, of ordered and random arrangements and of changes to the lowest. Another learned potential also ranked the lowest, with short anneals. DFT relaxed up to 5 of each count, and a lower one may exist.", "reaction": "CH2CHCHCH2(g) → CH2CHCHCH2*", "how_to_read": "A further copy's energy is the mean for those added since the row before. Structures have z from the clean slab's highest atom, and leave out H. Distances between copies leave out H.", "clean_face_in_rev-vdW-DF2": {"sides_Å": [[10.78, 0.0], [0.0, 10.78]], "repeats_of_its_smallest_cell": 16, "work_function_eV": 5.37, "highest_atoms_Å": "Rh 1.35 1.35 -1.82; Rh 1.35 4.04 -1.82; Rh 1.35 6.74 -1.82; Rh 1.35 9.43 -1.82; Rh 4.04 1.35 -1.82; Rh 4.04 4.04 -1.82; Rh 4.04 6.74 -1.82; Rh 4.04 9.43 -1.82; Rh 6.74 1.35 -1.82; Rh 6.74 4.04 -1.82; Rh 6.74 6.74 -1.82; Rh 6.74 9.43 -1.82; Rh 9.43 1.35 -1.82; Rh 9.43 4.04 -1.82; Rh 9.43 6.74 -1.82; Rh 9.43 9.43 -1.82; Rh 0.00 0.00 0.00; Rh 0.00 2.70 0.00; Rh 0.00 5.39 0.00; Rh 0.00 8.09 0.00; Rh 2.70 0.00 0.00; Rh 2.70 2.70 0.00; Rh 2.70 5.39 0.00; Rh 2.70 8.09 0.00; Rh 5.39 0.00 0.00; Rh 5.39 2.70 0.00; Rh 5.39 5.39 0.00; Rh 5.39 8.09 0.00; Rh 8.09 0.00 0.00; Rh 8.09 2.69 0.00; Rh 8.08 5.39 0.00; Rh 8.09 8.09 0.00"}, "layers": [{"copies": 1, "per_nm²": 0.9, "each_further_copy_eV": {"rev-vdW-DF2": -2.72, "r²SCAN+rVV10": -3.12, "optB88-vdW": -2.64, "RPBE": -1.38, "range": "1.74 eV, 71% of their mean size (0.48 eV without RPBE)", "signs": "agree"}, "in_rev-vdW-DF2": {"copies_by_their_bonds": {"C to 1 Rh (×4)": 1}, "bonds_to_the_slab_Å": {"C–Rh": "2.11 to 2.26"}, "mean_bader_charge_e": -0.15, "work_function_eV": 4.79, "largest_move_of_a_slab_atom_Å": 0.12, "structure_Å": "C 0.36 2.83 2.13; C 1.79 2.59 2.18; C 2.80 3.61 2.18; C 2.55 5.04 2.13"}}, {"copies": 2, "per_nm²": 1.7, "each_further_copy_eV": {"rev-vdW-DF2": -2.64, "r²SCAN+rVV10": -3.05, "optB88-vdW": -2.58, "RPBE": -1.28, "range": "1.77 eV, 74% of their mean size (0.47 eV without RPBE)", "signs": "agree"}, "mean_of_all_copies_eV": {"rev-vdW-DF2": -2.68, "r²SCAN+rVV10": -3.08, "optB88-vdW": -2.61, "RPBE": -1.33}, "in_rev-vdW-DF2": {"copies_by_their_bonds": {"C to 1 Rh (×4)": 2}, "bonds_to_the_slab_Å": {"C–Rh": "2.11 to 2.27"}, "to_the_nearest_other_copy_Å": "4.34", "mean_bader_charge_e": -0.2, "work_function_eV": 4.38, "largest_move_of_a_slab_atom_Å": 0.12, "structure_Å": "C 2.54 10.39 2.12; C 2.78 8.96 2.18; C 1.77 7.96 2.18; C 0.34 8.21 2.13; C 5.72 2.57 2.13; C 7.15 2.83 2.18; C 8.17 1.82 2.18; C 7.93 0.39 2.12"}}, {"copies": 3, "per_nm²": 2.6, "each_further_copy_eV": {"rev-vdW-DF2": -2.45, "r²SCAN+rVV10": -2.87, "optB88-vdW": -2.38, "RPBE": -0.82, "range": "2.05 eV, 96% of their mean size (0.49 eV without RPBE)", "signs": "agree"}, "mean_of_all_copies_eV": {"rev-vdW-DF2": -2.6, "r²SCAN+rVV10": -3.01, "optB88-vdW": -2.53, "RPBE": -1.16}, "in_rev-vdW-DF2": {"copies_by_their_bonds": {"C to 1 Rh (×4)": 3}, "bonds_to_the_slab_Å": {"C–Rh": "2.10 to 2.38"}, "to_the_nearest_other_copy_Å": "3.42 to 3.49", "mean_bader_charge_e": -0.25, "work_function_eV": 4.14, "largest_move_of_a_slab_atom_Å": 0.12, "structure_Å": "C 2.29 10.57 2.11; C 2.70 9.19 2.17; C 1.82 8.06 2.16; C 0.37 8.14 2.11; C 8.13 0.51 2.12; C 7.93 1.95 2.17; C 8.97 2.93 2.16; C 10.39 2.65 2.12; C 5.72 5.47 2.13; C 5.38 6.87 2.16; C 6.30 7.97 2.15; C 7.74 7.82 2.10"}}, {"copies": 4, "per_nm²": 3.4, "each_further_copy_eV": {"rev-vdW-DF2": -2.21, "r²SCAN+rVV10": -2.59, "optB88-vdW": -2.14, "RPBE": -0.27, "range": "2.32 eV, 129% of their mean size (0.45 eV without RPBE)", "signs": "agree"}, "mean_of_all_copies_eV": {"rev-vdW-DF2": -2.5, "r²SCAN+rVV10": -2.91, "optB88-vdW": -2.43, "RPBE": -0.94}, "in_rev-vdW-DF2": {"copies_by_their_bonds": {"C to 1 Rh (×4)": 4}, "bonds_to_the_slab_Å": {"C–Rh": "2.11 to 2.21"}, "to_the_nearest_other_copy_Å": "3.28", "mean_bader_charge_e": -0.27, "work_function_eV": 4.1, "largest_move_of_a_slab_atom_Å": 0.11, "structure_Å": "C 2.68 10.25 2.11; C 2.96 8.83 2.15; C 1.95 7.82 2.15; C 0.53 8.10 2.11; C 7.56 5.37 2.11; C 6.13 5.66 2.15; C 5.12 4.65 2.15; C 5.41 3.22 2.11; C 5.92 10.76 2.11; C 7.34 11.05 2.15; C 8.35 10.04 2.15; C 8.07 8.61 2.11; C 0.02 4.86 2.11; C -0.27 3.44 2.15; C 0.74 2.43 2.15; C 2.17 2.71 2.11"}}, {"copies": 5, "per_nm²": 4.3, "each_further_copy_eV": {"rev-vdW-DF2": 2.3, "r²SCAN+rVV10": 2.04, "optB88-vdW": 2.49, "RPBE": 4.2, "range": "2.16 eV, 78% of their mean size (0.45 eV without RPBE)", "signs": "agree"}, "mean_of_all_copies_eV": {"rev-vdW-DF2": -1.54, "r²SCAN+rVV10": -1.92, "optB88-vdW": -1.45, "RPBE": 0.09}, "in_rev-vdW-DF2": {"copies_by_their_bonds": {"C to 1 Rh (×4)": 4, "C to 1 Rh; C to 2 Rh; H to 1 Rh": 1}, "bonds_to_the_slab_Å": {"C–Rh": "2.09 to 2.47", "H–Rh": "1.80"}, "to_the_nearest_other_copy_Å": "3.04 to 3.07", "mean_bader_charge_e": -0.28, "work_function_eV": 3.95, "largest_move_of_a_slab_atom_Å": 0.24, "structure_Å": "C 6.69 10.93 4.66; C 5.73 10.71 3.74; C 5.93 10.04 2.46; C 4.87 9.39 1.78; C 5.34 2.69 2.15; C 3.98 3.12 2.12; C 2.79 2.31 2.11; C 2.85 0.87 2.05; C 8.47 7.83 2.28; C 7.18 7.30 2.11; C 6.94 5.88 1.95; C 7.98 4.95 2.21; C 2.07 8.24 2.00; C 0.77 7.60 1.99; C 0.69 6.14 1.99; C 1.93 5.40 2.00; C 10.32 -0.08 2.03; C 9.00 0.53 1.97; C 8.88 1.98 1.99; C 10.12 2.76 2.03"}}], "denser_layers": "The search stopped once further copies bound over 3.5 eV more weakly than a lone one on PET-MAD. Beyond 4 in the cell further copies are unbound against CH2CHCHCH2(g) in every method, so those rows are forced packings. A real layer may saturate well before that.", "lower_structures": ["In rev-vdW-DF2, with 5 in the cell, a start in which a copy rose out of contact with the slab ended 1.94 eV a cell lower, so that layer is at best metastable."], "whether_the_methods_agree_on_further_copies": {"margin_eV": 0.05, "on_each_member's_sign": {"agree": 5, "disagree": 0}, "on_each_pair's_order": {"agree": 10, "disagree": 0}}, "run_times": ["a search for a fragment's layers with the learned potential PET-MAD (130 atoms): 1,603 s on 16 vCPUs (Intel Xeon).", "anneals by molecular dynamics, and relaxations with a learned potential, and not DFT, 5 runs (90 to 130 atoms): 103 to 131 s each on one shared H100.", "relaxations with a learned potential, and not DFT, 5 runs (90 to 130 atoms): 2 to 3 s each on one shared H100.", "rev-vdW-DF2 relaxation of a slab in our DFT code, 23 runs (80 to 130 atoms): 64 to 1,252 s each on 16 vCPUs (AMD EPYC, Intel Xeon).", "rev-vdW-DF2 single point on a slab in our DFT code, with a search for lower electronic states, 7 runs (80 to 130 atoms): 27 to 1,044 s each on 16 vCPUs (AMD EPYC, Intel Xeon).", "r²SCAN+rVV10 single point on a slab in our DFT code, with a search for lower electronic states, 6 runs (80 to 130 atoms): 194 to 595 s each on 16 vCPUs (AMD EPYC, Intel Xeon).", "optB88-vdW single point on a slab in our DFT code, with a search for lower electronic states, 6 runs (80 to 130 atoms): 53 to 285 s each on 16 vCPUs (AMD EPYC, Intel Xeon).", "RPBE single point on a slab in our DFT code, with a search for lower electronic states, 6 runs (80 to 130 atoms): 50 to 120 s each on 16 vCPUs (AMD EPYC, Intel Xeon)."]}